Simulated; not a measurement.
{"formula": "NiPS3", "space_group": "R-3", "property": "electric field gradients and quadrupole couplings", "method": {"name": "r²SCAN+rVV10", "program": "our DFT code", "known_error": "In our tests on 74 crystals, none a known magnet or with a U, 83 quadrupole couplings lay typically 10% from the measured ones, but small ones can be far off, and in four salts with nearly degenerate d orbitals Fe's Mössbauer splittings were mostly 1.6 to 3 times too large."}, "notes": ["The gradients are for atoms at rest. Vzz is the tensor's principal value of largest size. A coupling is the size of eQVzz/h, for the isotope's tabulated quadrupole moment Q (Stone, IAEA, INDC(NDS)-0833, 2021).", "The gradient at Ni is less sure than the known error says. In our repeats of gradients over 0.3 × 10²¹ V/m² that passed our other checks, our DFT code's and VASP's sizes differed by over a quarter at 17 of 48 sites of Ni and 12 of 44 of Ir, against 4% of all others.", "The gradients are those of the magnetic state, whose order, uneven filling of the orbitals or slight distortion can give a site a gradient or an asymmetry that the structure's symmetry forbids. Where it makes a site's atoms differ, the largest is given. An NQR line leaves out the hyperfine field of that order, which would split it.", "The remaining notes are on the crystal's structure and ground state.", "Without a U, the gap in r²SCAN+rVV10 of a compound with moments on an open d shell can be several times too narrow.", "r²SCAN+rVV10 can choose the wrong magnetic order, or give one to a crystal that really has none."], "values": {"sites": {"Ni": {"Vzz_1e21_V_per_m2": 0.37, "asymmetry": 0.51, "isotope": "61Ni", "quadrupole_coupling_size_MHz": 1.44, "highest_NQR_line_MHz": 0.751}, "P": {"Vzz_1e21_V_per_m2": -1.38, "asymmetry": 0.01}, "S": {"Vzz_1e21_V_per_m2": 17.5, "asymmetry": 0.06, "Vzz_axis": "at right angles to c (towards a neighbouring P)", "isotope": "33S", "quadrupole_coupling_size_MHz": 29.3, "highest_NQR_line_MHz": 14.7}}}, "structure": {"cell": {"a": 5.807, "c": 19.025}, "sites": [["Ni", "6c", 0, 0, 0.1666], ["P", "6c", 0, 0, 0.4431], ["S", "18f", 0.0001, 0.3424, 0.4198]], "relaxed_in": "r²SCAN+rVV10", "starting_structure": "a calculated one from the Open Quantum Materials Database"}, "ground_state": {"method": "r²SCAN+rVV10", "program": "our DFT code", "energy_above_hull_meV_per_atom": 0, "magnetic_order": "antiferromagnetic"}, "notes_on_the_results": {"notes": ["Among the atoms of S, Vzz lies along 3 different directions.", "By Löwdin's projections, S's p orbital along the axis of Vzz holds 1.17 electrons, and the two across it 1.70 each on average. These counts move charge from anions to cations, so they compare only between sites with like neighbours, and to about 0.03 electron. In our tests such counts followed large changes of a gradient, but not always those of about 10%."]}, "run_times": {"this_property": ["Our DFT code, r²SCAN+rVV10 single point with electric field gradients (20 atoms, 120 k-points, spin-polarised): 37 s on 16 vCPUs (AMD EPYC).", "Our DFT code, r²SCAN+rVV10 single point (20 atoms, 120 k-points, spin-polarised): 48 s on 16 vCPUs (AMD EPYC).", "Together these used 23 vCPU-minutes."]}}